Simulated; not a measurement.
{"formula": "Sr3La2Co4FeO15", "space_group": "P1", "property": "magnetic moments under pressure", "method": {"name": "r²SCAN+U (U = 2.3 eV on Co and 2.5 eV on Fe), from cells of slightly less and more volume with the shape and atoms relaxed, at 0 K", "program": "dft", "known_error": "In our tests of r²SCAN on three strongly magnetic metals, the net moment's fall with pressure was within 12% of the measured one in two of them, but three times too small in YFe₂, and in 29 crystals whose d ln m/d ln V was 1 or more, another meta-GGA found no magnetic order in half, and typically differed by a factor of two in the rest."}, "notes": ["The remaining notes are on the crystal's structure and ground state.", "r²SCAN+U can choose the wrong magnetic order, or give one to a crystal that really has none.", "With a U, an order of the d orbitals can distort a crystal far more than it really does."], "caution": "The crystal's structure or ground state is in some doubt; see the notes after the results.", "values": {"log_moment_slope_with_log_volume": 0.49, "hydrostatic_bulk_modulus_GPa": 157}, "structure": {"cell": {"a": 5.432, "b": 5.44, "c": 11.483, "alpha": 103.05, "beta": 90.09, "gamma": 119.87}, "sites": [["Sr", "1a", 0, 0, 0], ["Sr", "1a", 0.1911, 0.3826, 0.595], ["Sr", "1a", 0.3908, 0.7922, 0.1946], ["La", "1a", 0.602, 0.1936, 0.7994], ["La", "1a", 0.7859, 0.5817, 0.3937], ["Co", "1a", 0.3022, 0.5932, 0.8991], ["Co", "1a", 0.4903, 0.9872, 0.4974], ["Co", "1a", 0.6925, 0.395, 0.0964], ["Co", "1a", 0.8987, 0.7889, 0.6949], ["Fe", "1a", 0.0919, 0.1876, 0.2953], ["O", "1a", 0.1255, 0.6742, 0.7901], ["O", "1a", 0.1298, 0.1881, 0.7974], ["O", "1a", 0.1617, 0.8666, 0.5884], ["O", "1a", 0.2876, 0.0669, 0.3923], ["O", "1a", 0.3174, 0.5912, 0.4002], ["O", "1a", 0.401, 0.2914, 0.1981], ["O", "1a", 0.4873, 0.5059, 0.9986], ["O", "1a", 0.4957, 0.0103, 0.9908], ["O", "1a", 0.6398, 0.7001, 0.8012], ["O", "1a", 0.6638, 0.3806, 0.5918], ["O", "1a", 0.6801, 0.9107, 0.608], ["O", "1a", 0.7987, 0.099, 0.4021], ["O", "1a", 0.8819, 0.7846, 0.1991], ["O", "1a", 0.8958, 0.3056, 0.2012], ["O", "1a", 0.9711, 0.4905, 0.9898]], "relaxed_in": "r²SCAN+U (U = 2.3 eV on Co and 2.5 eV on Fe)", "starting_structure": "a calculated one from the Materials Project"}, "ground_state": {"method": "r²SCAN+U", "program": "dft", "energy_above_hull_meV_per_atom": 25, "magnetic_order": "ferromagnetic", "kind_of_order_is_decided_in_this_method": false}, "notes_on_the_results": {"notes": ["With 2% less and more volume (steps of 0.02 in ln V), and the shape and atoms relaxed, in the same magnetic order, the pressure changes by +3.32 and −2.97 GPa, which is a bulk modulus of 157 GPa. Each 1% of volume changes a by 0.37%, b by 0.33% and c by 0.31%, and the angles too.", "The integral of the spin density's size, which is 0.61 μB per atom, changes by −0.93% when squeezed and by +1.03% when stretched, so d ln m/d ln V is 0.49. The net moment doesn't change.", "The remaining notes are on the crystal's structure and ground state.", "The crystal's relaxation began in space group R3m with 25 atoms in the primitive cell, and didn't keep that symmetry.", "The crystal comes out as a metal with its U, which suits insulators: a U favours moments, and an order of charges or orbitals that would open a gap can be missed."]}, "run_times": {"this_property": ["r²SCAN+U relaxation in a fixed cell, 11 runs (25 atoms, 360 k-points, spin-polarised): from 8.8 min (7 steps) to 20 min (8 steps) on 16 vCPUs (AMD EPYC), summing to 2.6 h."]}}